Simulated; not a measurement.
{"fragment": "Al(CH2CHCH2)(CH3)", "formula": "AlC4H8", "face": "IrAl(110)", "about": "Part of a network of reactions for the thermal atomic layer deposition of IrAl on itself. The slab was cut from the crystal at rev-vdW-DF2's lattice (a = 3.006 Å), and is 6.5 Å thick, with its lowest 50% of atoms held and Al and Ir outermost. In rev-vdW-DF2 it had the lowest surface energy, by only 1 to 3%, of 8 endings of 5 low-index faces that aren't polar, each in its smallest cell, at chemical potentials midway between those of the film's equilibria with its two neighbouring solids. In rev-vdW-DF2's tests of this slab with Cl, CO and an adatom, a finer k-mesh than the energies' moved an energy of adsorption by up to 0.04 eV (2.2%), a wider cell (where the site was the same) by 0.02 eV (1.0%), and more held layers by 0.08 eV (4.1%), where the percentages are of those energies' mean size.", "method": "Plane-wave PAW DFT. rev-vdW-DF2 made the structures and vibrations, from starts that learned potentials proposed, and r²SCAN+rVV10, optB88-vdW and RPBE are single points on those structures. optB88-vdW is close kin to rev-vdW-DF2, so their agreement shows little, and RPBE has no dispersion, so it binds large fragments too weakly. A star marks what is adsorbed. Each fragment is alone in its cell on a clean face, where a film that grows is crowded and rough. Energies are electronic, with no zero-point energy unless they say so. The slab is Al32Ir32, with its lowest 32 atoms held, in a cell of 1.02 nm² by 25 Å, with a dipole correction. Its k-mesh is 2×2 shifted for structures and 3×3 for energies, which are extrapolated from a Gaussian smearing of 0.2 eV. Each energy had a search for lower electronic states. rev-vdW-DF2's also tested for a magnet, and the other methods have spin only where it found one. Free molecules and solids were relaxed in rev-vdW-DF2 too, in cells and meshes of their own, and each method has one cutoff for them and the slab. Atoms count as bonded within 1.22 times the sum of their covalent radii plus 0.1 Å, and hollows of different stacking aren't told apart. Wavenumbers are with the slab held still, so by the reduced mass the stretch of a bond to one of its atoms is too low, by up to about half where that atom is much the lighter.", "search": "The learned potential PET-MAD relaxed 112 starts, which were made by docking it at random sites. It then tried 96 changes to the lowest. Another learned potential relaxed 144 more starts. DFT relaxed 4 of the proposed structures.", "known_errors": ["Against 9 binding energies of H, O and small molecules on Ru, Rh and Ir, derived from measurements, the mean absolute error was 0.33 eV (29% of the mean size) in rev-vdW-DF2, 0.49 (43%) in r²SCAN+rVV10, 0.33 (29%) in optB88-vdW and 0.29 (25%) in RPBE. In rev-vdW-DF2, all of them were too strong. RPBE's error is mostly that of NH₃ and two alkanes, which it binds too weakly or not at all. In rev-vdW-DF2, 7 differences between them of over 0.2 eV (0.61 on average) were 25% off, and 100% had the right sign. So rev-vdW-DF2 missed our pass mark (0.2 eV and 25%, with differences under 50% off and 85% right in sign). Trends between faces are barely tested. No measured case had a halogen, a precursor or a large ligand, or was on Mo or a compound.", "In all 26 whole reactions that were checked against tabulated enthalpies (of metal halides, carbonyls and RuO₄), all four methods put the way from the gaseous precursor to the film too far uphill, by a mean 1.6 to 1.9 eV a molecule (47% to 57% of the mean size). Their spread doesn't show this error, and how it's shared among the steps is unknown.", "A random 75 early fragments were searched again, about three times as hard and from another seed. In rev-vdW-DF2 that found a state over 0.1 eV lower (3% of a mean formation energy) in 6 of them, by at most 0.8 eV. The larger ones among them had had about 50 to 65 starts on PET-MAD, where later ones have 112."], "first_starts_that_became_something_else_on_PET-MAD": {"Al(CH3)* + CH2CHCH2*": 15, "Al(CH2CHCH2)* + CH3*": 1}, "formation_energy_eV": {"reaction": "Al(solid) + 4 CH4(g) → Al(CH2CHCH2)(CH3)* + 4 H2(g)", "rev-vdW-DF2": 1.2, "r²SCAN+rVV10": 1.23, "optB88-vdW": 1.16, "RPBE": 2.66, "range": "1.50 eV, 96% of their mean size (0.07 eV without RPBE)", "signs": "agree"}, "in_rev-vdW-DF2": {"bonded": "Al to 2 Al and 2 Ir; C to 1 Ir (×2); C to 1 Al", "bonds_to_the_slab_Å": {"Al1–Ir(s)": [2.53, 2.58], "Al1–Al(s)": [2.6, 3.13], "C2–Ir(s)": [2.2], "C5–Ir(s)": [2.25], "C7–Al(s)": [2.33]}, "own_bonds_Å": {"C2–C5": 1.43, "Al1–C7": 2.19, "C5–C7": 1.51, "Al1–C10": 1.96}, "bader_charge_e": 0.47, "bader_charges_e": {"Al1": 2.09, "C2": -0.12, "C5": -0.12, "C7": -0.74, "C10": -0.71}, "work_function_eV": {"clean": 5.22, "with_it": 4.64}, "d_band_centre_of_the_bonded_atoms_when_clean_eV": -1.69, "largest_move_of_a_slab_atom_Å": 0.16, "wavenumbers_cm-1": "71 92 114 123 134 171 186 214 268 300 366 439 499 546 618 638 667 793 890 947 984 1011 1050 1155 1171 1183 1317 1369 1394 1401 1423 2870 2920 2931 2955 2990 2993 3003 3068", "poses_and_their_eV_above_it_on_the_structures_mesh": [["Al to 2 Al and 2 Ir; C to 1 Ir (×2); C to 1 Al", 0.0], ["Al to 2 Al and 2 Ir; C to 1 Ir", 0.14], ["Al to 1 Ir; C to 1 Ir (×2)", 0.36]], "structure_Å": "Al1 0.00 0.00 1.84; C2 2.83 -3.67 2.05; H3 3.75 -3.19 2.39; H4 2.71 -4.70 2.40; C5 1.66 -2.85 1.97; H6 0.72 -3.36 2.22; C7 1.63 -1.38 2.30; H8 2.66 -0.97 2.35; H9 1.22 -1.28 3.33; C10 -0.72 0.62 3.56; H11 -1.10 -0.22 4.16; H12 0.05 1.13 4.15; H13 -1.55 1.32 3.41; Al(s) -2.02 1.48 -0.05; Al(s) 1.57 -0.97 0.01; Ir(s) -1.13 -0.98 -0.20; Ir(s) 0.62 1.49 -0.17; Ir(s) 2.37 -3.43 -0.09"}, "run_times": ["a search for a fragment's poses with the learned potential PET-MAD (77 atoms): 980 s on 16 vCPUs (Intel Xeon).", "relaxations with a learned potential, and not DFT (77 atoms): 31 s on one shared H100.", "rev-vdW-DF2 relaxation of a slab, 5 runs (64 to 77 atoms): 18 to 364 s each on 16 vCPUs (AMD EPYC, Intel Xeon).", "rev-vdW-DF2 single point on a slab, with a search for lower electronic states, 3 runs (64 to 77 atoms): 13 to 249 s each on 16 vCPUs (AMD EPYC).", "r²SCAN+rVV10 single point on a slab, with a search for lower electronic states, 2 runs (64 to 77 atoms): 79 to 98 s each on 16 vCPUs (AMD EPYC).", "optB88-vdW single point on a slab, with a search for lower electronic states, 2 runs (64 to 77 atoms): 30 to 38 s each on 16 vCPUs (AMD EPYC).", "RPBE single point on a slab, with a search for lower electronic states, 2 runs (64 to 77 atoms): 19 to 45 s each on 16 vCPUs (AMD EPYC).", "rev-vdW-DF2 force constants of an adsorbate by finite differences in the DFT code, 3 runs (77 atoms): 196 to 374 s each on 16 vCPUs (AMD EPYC)."]}